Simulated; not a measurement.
{"formula": "SrS", "space_group": "Fm-3m", "property": "point defect", "of": {"defect": "Sr vacancy"}, "method": {"name": "r²SCAN+rVV10 supercell at one k-point, searched from several starting structures in PBEsol, corrected for its size, and set against HSE06's band edges", "program": "VASP 6.6.1, with our DFT code for the band edges and the permittivity, and pydefect 0.10.1 for the correction", "known_error": "This sort of defect wasn't checked systematically, but donors' levels deeper than 0.1 eV were 0.4 eV from measured ones on average, and anion vacancies' 0.6 eV, and localised holes were up to 0.8 eV too deep; formation energies were 0.5 eV off for Schottky and Frenkel pairs, nearly all in halides, and a like calculation of neutral oxygen vacancies was 0.8 eV off."}, "notes": ["Charges from +4 to −2 were calculated, in a supercell of 54 atoms whose images lie 12.8 Å apart. There, at one mean-value k-point, away from Γ, VASP relaxed 40 defect structures with PBEsol, and then, with r²SCAN+rVV10, the best at each charge that the defect held. A relaxation stops, often at its first step in the second functional, once it is predicted to gain under 4 meV more in the first or 8 meV in the second, and that gain is counted. One that runs out of steps may have up to 50 meV left. The size correction (after Kumagai and Oba) uses a static permittivity of 10.2.", "At a charge of 0 or above, the vacancy's holes can bond the anions around it in many ways. So further starting structures brought those anions together, or moved one towards the empty site. The most promising new structures, if any, were also relaxed in r²SCAN+rVV10, and count where it finds them clearly lower. A still lower one isn't ruled out.", "The remaining notes are on the crystal's structure and ground state.", "The gap in r²SCAN+rVV10 is typically 20 to 30% too narrow, by our tests."], "caution": "Some of these results are doubtful; see the notes after them.", "structure": {"cell": {"a": 6.016}, "sites": [["Sr", "4a", 0, 0, 0], ["S", "4b", 0.5, 0.5, 0.5]], "relaxed_in": "r²SCAN+rVV10", "starting_structure": "a measured one from the Crystallography Open Database"}, "values": {"host_band_gap_eV": 3.45, "stable_charges": [2, -1, -2], "transition_levels": [{"charges": "+2/-1", "above_valence_band_eV": null, "below_conduction_band_eV": null}, {"charges": "-1/-2", "above_valence_band_eV": 1.13, "below_conduction_band_eV": 2.31, "kind": "hole localised at the defect"}], "formation_energy_with_fermi_level_at_valence_band_top_eV": {"+4": 2.31, "+3": 2.19, "+2": 2.0, "+1": 2.91, "0": 3.7, "-1": 3.84, "-2": 4.97}, "formation_energy_with_fermi_level_in_mid_gap_eV": 1.52, "growth_for_these_energies": {"favours_the_defect": "most", "chemical_potentials_from_elements_at_0_K_eV": {"Sr": -4.98}, "in_equilibrium_with": ["elemental S"]}, "opposite_growth": {"chemical_potentials_from_elements_at_0_K_eV": {"Sr": 0.0}, "in_equilibrium_with": ["elemental Sr"], "adds_to_formation_energy_eV": 4.98}, "unpaired_electrons": {"+2": 0, "-1": 1, "-2": 0}, "capture_of_a_carrier": {"charge_before": -1, "captures": "electron", "zero_phonon_line_eV": 2.31, "relaxation_energy_eV": 0.51, "mean_phonon_energy_meV": 24, "huang_rhys_factor": 21.4, "classical_barrier_to_nonradiative_capture_eV": 1.58, "emission_peak_if_radiative_eV": 1.8, "emission_width_at_300_K_eV": 0.4}}, "ground_state": {"method": "r²SCAN+rVV10", "program": "our DFT code", "energy_above_hull_meV_per_atom": 0, "magnetic_order": "none"}, "notes_on_the_results": {"notes": ["Aligned by the mean electrostatic potential, HSE06's valence-band top lies 0.40 eV below r²SCAN+rVV10's, and its conduction-band bottom 0.22 eV above r²SCAN+rVV10's, whose gap is 2.82 eV with the supercell's settings. Unless it is said below, a deep level stays put while those edges move, so its depth changes by that edge's shift.", "The level (+2/−1) isn't settled, since if the localised hole comes out too deep, it comes out too near the valence band. The crossing (+2/−2) doesn't depend on that, and lies 0.74 eV above the valence-band top. At the level (−1/−2) the hole is localised on a single S (one with 5 Sr neighbours). Its energy is taken from the orbital that it empties, in the distorted cell with that orbital filled, since r²SCAN would spread it out, and moves with the valence-band top from r²SCAN to HSE06.", "At a charge of −2, its 6 nearest S (at first 3.01 Å away) move about 0.1 Å outwards. At a charge of +2, one S atom nearby moves 2.6 Å, into the empty site, and then has 2 S at 2.12 Å. At a charge of −1 the defect has the localised hole. 70% of its orbital is on one S. The S's 5 bonds to Sr, of 2.89 to 2.96 Å, lengthen by between 0.09 and 0.15 Å.", "At a charge of +4 it or the atoms near it can rearrange, but the best such structure that was found misses being stable by 0.31 eV where it comes nearest: one S atom nearby moves 3.4 Å, into the empty site, and then has 3 S at 2.08 to 2.12 Å.", "At a charge of −1 the defect can capture an electron from the conduction-band bottom, which frees 2.31 eV. The atoms then move, by 2.4 amu^½ Å in mass-weighted distance, and give 0.51 eV to phonons, so the emission peaks at 1.80 eV. Of that relaxation, 0.23 eV is the correction for the cell's size, mostly for the ions' polarisation beyond it. The motion and its forces are only those within the cell. By the forces that set off that motion, the phonons' mean energy is 24 meV, and so the Huang–Rhys factor is 21. That makes the band 0.26 eV wide at half its height in the cold, and 0.40 eV at 300 K. The two states' parabolas cross 1.6 eV up, which is the classical barrier to capture without light. Any error in HSE06's gap passes into these energies. Stiff modes rule the phonons' mean energy, so the Huang–Rhys factor is a lower bound. In our tests in GaN, this method's emission peaks were 0.15 to 0.9 eV too low.", "These numbers aren't settled, and are only for information. Counted from the valence-band top, the runs put the level (+2/−1) at 0.61 eV.", "With the Fermi level less than 0.96 eV below the conduction-band bottom its energy is below zero, so it would form until it had pushed the Fermi level back.", "The size correction reaches 2.2 eV, so the energy at a charge of +4 is less sure. Only the nearest neighbours are listed, so longer bonds may be left out. HSE06 often makes so wide a gap too narrow, by a few tenths of an eV or, in the widest, by over 2 eV, so levels may lie further from one edge or both than is given, and one just inside the true gap may be missed. The edges' error also passes into the formation energies of charged states, and of those with a shallow or localised carrier."]}, "run_times": {"this_property": ["Our DFT code, r²SCAN single point, 2 runs (2 atoms): 4 s (9×9×9 k-mesh) and 6 s (6×6×6 k-mesh) on 4 vCPUs (AMD EPYC).", "Our DFT code, r²SCAN single point with band energies, 3 runs (2 atoms): from 4 s (6×6×6 k-mesh, bands at 46 k-points) to 4 s (7×7×7 k-mesh, bands at 4 k-points) on 4 vCPUs (AMD EPYC), summing to 12 s.", "Our DFT code, HSE06 single point (2 atoms, 6×6×6 k-mesh): 4 s on 16 vCPUs (AMD EPYC).", "Our DFT code, r²SCAN DFPT Γ-point phonons, permittivity and Born charges with their ground state (2 atoms, 6×6×6 k-mesh, further k-points of its own for the field's response): 7 s on 4 vCPUs (AMD EPYC).", "pydefect, finite-size charge corrections, 46 runs: 2 to 3 s each on 4 vCPUs, summing to 1.9 min.", "Its runs, timed or not, include those on the perfect crystal, and any on an element, but not those behind its hull of competing phases."]}}